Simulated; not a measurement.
{"formula": "GaAlAs2", "space_group": "P-4m2", "property": "a dopant's or impurity's charge states, levels and formation energy", "of": {"defect": "Sb on As's site"}, "series": ["Guests on As's site in GaAlAs2 (P-4m2)", "Sb on As's site in different crystals"], "results": {"r²SCAN": {"method": {"name": "r²SCAN supercell at one k-point, searched from several starting structures in PBEsol, corrected for its size, and set against HSE06's band edges, with the energies of the states that are stable or nearly so from a larger supercell of 96 atoms at four k-points", "program": "VASP 6.6.1 for the supercells and the alignment of the band edges, and our DFT code for the host's permittivities, gap in HSE06 and competing phases, with our own scripts for the search, the relaxations and the size correction", "known_error": "As it's run here, against 16 measured levels of s and p elements on a site (12 in Si or Ge), this method was 0.09 eV off on average, or 7% of the gap (34% at worst), where guessing mid-gap is 31% off. That passed our mark. It gave no value for 2 more. The tests of the method as it's run here weren't blind: the calculation, and our rules for which values count, were refined after results on those cases had been seen, though nothing was fitted to them. Formation energies were checked only for 8 interstitial 3d metals in Si, and were 0.43 eV (16%) from measured ones on average, and mostly too low.", "formation_energies": "They are VASP's, all lowered by 0.02 eV, which is our DFT code's difference from it on single points at a charge of 0, each with its own elements. That is because VASP's PAW files here are lighter."}, "values": {"host_band_gap_in_HSE06_eV": 1.85, "stable_charges": [0], "transition_levels": [], "formation_energy_with_fermi_level_at_valence_band_top_eV": {"0": 0.39}, "formation_energy_with_fermi_level_in_mid_gap_eV": 0.39, "growth_for_these_energies": {"favours_the_defect": "most", "chemical_potentials_from_elements_at_0_K_eV": {"Sb": 0.0, "As": -0.43}, "in_equilibrium_with": ["solid GaSb from the Materials Project", "solid GaAs from the Materials Project"]}}, "bader_charges": {"method": "Bader's partition of r²SCAN's density in our DFT code, on VASP's structures and spins, in units of e. They are usually much smaller than formal charges.", "by_the_cell's_charge": {"0": {"guest": -1.18, "atom_that_it_replaces": -1.45, "nearest_neighbours": [{"element": "Ga", "count": 2, "mean_charge": 0.69, "in_the_perfect_crystal": 0.79}, {"element": "Al", "count": 2, "mean_charge": 2.07, "in_the_perfect_crystal": 2.11}]}}}, "second_code": {"method": "Our DFT code repeated the stable states in r²SCAN as single points on VASP's structures and spins, with its own PAW files and its own energies of the elements. It then searched each for a lower electronic state, with the spin free and the atoms held. The structures, the band edges, any change in a larger supercell and any hydrogen-like estimate are taken from the first calculation, so those aren't checked.", "formation_energy_from_the_elements_in_mid_gap": {"VASP_eV": 0.84, "dft_eV": 0.82, "difference_as_percent": -2.0}, "search_by_charge": {"0": "It found no state more than 0.05 eV lower."}}}, "HSE06": {"method": {"name": "HSE06 supercell at one k-point, with the atoms relaxed from where r²SCAN left them after a search in PBEsol, and corrected for its size, with r²SCAN's changes of energy in a larger supercell of 96 atoms at four k-points", "program": "Our DFT code, after the semilocal runs in VASP 6.6.1, with our own scripts for the search, the relaxations and the size correction", "known_error": "As it's run here, against 18 measured levels of s and p elements on a site (13 in Si or Ge), this method was 0.08 eV off on average, or 9% of the gap (36% at worst), and mostly too high, where guessing mid-gap is 32% off. That passed our mark. The tests of the method as it's run here weren't blind: the calculation, and our rules for which values count, were refined after results on those cases had been seen, though nothing was fitted to them."}, "values": {"host_band_gap_eV": 1.85, "stable_charges": [0], "transition_levels": []}}, "DD-RSH-CAM": {"method": {"name": "DD-RSH-CAM supercell at one k-point, with the atoms relaxed from where r²SCAN left them after a search in PBEsol, and corrected for its size, with r²SCAN's changes of energy in a larger supercell of 96 atoms at four k-points", "program": "Our DFT code, after the semilocal runs in VASP 6.6.1, with our own scripts for the search, the relaxations and the size correction", "known_error": "As it's run here, against 16 measured levels of s and p elements on a site (13 in Si or Ge), this method was 0.10 eV off on average, or 10% of the gap (42% at worst), and mostly too high, where guessing mid-gap is 31% off. That passed our mark. It gave no value for 2 more. The tests of the method as it's run here weren't blind: the calculation, and our rules for which values count, were refined after results on those cases had been seen, though nothing was fitted to them."}, "values": {"host_band_gap_eV": 2.01, "stable_charges": [0], "transition_levels": []}}}, "agreement": "The functionals r²SCAN, HSE06 and DD-RSH-CAM agree that this defect stays neutral, with no donor or acceptor level. These results aren't independent: the hybrids start from r²SCAN's structures and spins, or from each other's, and try no other charge, and r²SCAN takes HSE06's band edges.", "formation_energy_from_the_elements_in_mid_gap": {"about": "The guest comes from its element at 0 K, and any atom that it replaces returns to its own, so no compound limits their chemical potentials. The Fermi level is in the middle of HSE06's gap, and each method has its own lowest charge there. The elements have r²SCAN's structures and magnetic orders in each method, but for weak moments and moves worth under 0.05 eV, and any change that r²SCAN found in a larger supercell is added in each. Unless it's noted otherwise, the r²SCAN and rev-vdW-DF2 values are VASP's, shifted by our DFT code's difference from it on single points in r²SCAN. The HSE06 value comes from the same code and supercells as its levels, with no dispersion forces. The rev-vdW-DF2 value comes from single points in VASP on r²SCAN's structures and spins, at each charge within 0.5 eV of the lowest in r²SCAN. HSE06's and rev-vdW-DF2's formation energies haven't been checked against measurements.", "r²SCAN": {"program": "VASP, shifted towards our DFT code", "charge": 0, "energy_eV": 0.82}, "HSE06": {"program": "our DFT code", "charge": 0, "energy_eV": 0.8, "by_charge_with_fermi_level_at_valence_band_top_eV": {"0": 0.8}}, "rev-vdW-DF2": {"program": "VASP, shifted towards our DFT code", "charge": 0, "energy_eV": 0.89}, "agreement": {"on_the_sign": "they agree", "spread_eV": 0.09, "spread_as_percent_of_the_mean_size": 11}}, "explaining_quantities": {"about": "These are for the first supercell, and the charges that came out stable, except those whose energy is only an estimate. Each functional relaxes from the last one's structure, and stops once it's predicted to gain under 8 meV more (16 in r²SCAN, after its first step), so distances may be a few hundredths of an Å off its own minimum, or still the last one's. One k-point can split bonds that should be equal, by as much as 6% for a soft centre in a narrow gap, and so a splitting of that size doesn't show a real distortion. A guest's move off its site may be false too. Orbitals are Kohn–Sham ones at the supercell's one k-point, which misses the band edges, and count from that functional's own valence-band top with no correction for the cell's charge, so they aren't transition levels. The nearest atoms needn't all be bonded.", "host_band_edges_on_r²SCAN's_structure_with_the_mean_potentials_aligned": {"r²SCAN": {"valence_band_top_eV": 0.0, "conduction_band_bottom_eV": 1.45}, "HSE06": {"valence_band_top_eV": -0.2, "conduction_band_bottom_eV": 1.65}}, "host_static_permittivity_in_r²SCAN_principal_values": [11.8, 11.8, 11.8], "r²SCAN": {"moments_and_shares": "within VASP's atomic spheres", "nearest_atoms_of_the_replaced_atom_Å": {"Al": [2.46, 2.45], "Ga": [2.46, 2.46]}, "by_charge": {"0": {"no_atom_moved_in_this_functional": true, "nearest_atoms_Å": {"Ga": [2.59, 2.59], "Al": [2.6, 2.6]}, "guest_off_its_site_Å": 0.0, "largest_move_of_a_host_atom_Å": 0.15, "the_cell's_moment_μB": 0, "highest_filled_orbital": {"eV": -0.07, "percent_on_the_guest": 7}, "lowest_empty_orbital": {"eV": 2.13, "percent_on_the_guest": 1}}}}, "HSE06": {"moments_and_shares": "Hirshfeld's and Voronoi's, in our DFT code", "nearest_atoms_of_the_replaced_atom_Å": {"Al": [2.46, 2.45], "Ga": [2.46, 2.46]}, "by_charge": {"0": {"no_atom_moved_in_this_functional": true, "nearest_atoms_Å": {"Ga": [2.59, 2.59], "Al": [2.6, 2.6]}, "guest_off_its_site_Å": 0.0, "largest_move_of_a_host_atom_Å": 0.15, "the_cell's_moment_μB": 0, "highest_filled_orbital": {"eV": -0.11, "percent_on_the_guest": 7}, "lowest_empty_orbital": {"eV": 2.5, "percent_on_the_guest": 2}}}}, "DD-RSH-CAM": {"moments_and_shares": "Hirshfeld's and Voronoi's, in our DFT code", "nearest_atoms_of_the_replaced_atom_Å": {"Al": [2.45, 2.45], "Ga": [2.46, 2.46]}, "by_charge": {"0": {"no_atom_moved_in_this_functional": true, "nearest_atoms_Å": {"Ga": [2.59, 2.59], "Al": [2.6, 2.6]}, "guest_off_its_site_Å": 0.0, "largest_move_of_a_host_atom_Å": 0.15, "the_cell's_moment_μB": 0, "highest_filled_orbital": {"eV": -0.1, "percent_on_the_guest": 7}, "lowest_empty_orbital": {"eV": 2.56, "percent_on_the_guest": 2}}}}}, "structure": {"host": {"relaxed_in": "r²SCAN", "relaxed_by": "our DFT code", "cell": {"a": 4.014, "c": 5.669}, "sites": [["Ga", "1a", 0, 0, 0], ["Al", "1c", 0.5, 0.5, 0.5], ["As", "2g", 0, 0.5, 0.2507]], "starting_structure": "an ordered model of a disordered alloy, made by putting other elements into a structure from the Materials Project or the Crystallography Open Database and relaxing it with the learned potential PET-OMat"}, "defect_in_r²SCAN": {"supercell_vectors_Å": [[-4.014, -8.028, -5.669], [4.014, -8.028, 5.669], [-8.028, 4.014, 5.669]], "the_16_nearest_atoms_from_the_guest_by_charge_Å": {"0": [["Ga", 0.0, 2.1, -1.5], ["Ga", 0.0, -2.1, -1.51], ["Al", 2.13, 0.01, 1.5], ["Al", -2.13, 0.0, 1.49], ["As", 0.01, -4.03, 0.0], ["As", -0.01, 4.03, -0.01], ["As", 2.03, -2.02, 2.85], ["As", -2.02, -2.03, 2.85], ["As", -2.03, 2.03, 2.85], ["As", 2.03, 2.03, 2.85], ["As", -4.05, 0.0, -0.03], ["As", 4.06, 0.02, 0.0], ["As", 2.03, -2.02, -2.88], ["As", -2.03, 2.03, -2.88], ["As", 2.02, 2.03, -2.88], ["As", -2.03, -2.03, -2.88]]}}}, "notes": {"on all the methods": ["Charges from +2 to −2 were calculated, in a supercell of 48 atoms whose images lie 10.6 Å apart. There, at one mean-value k-point, away from Γ, VASP relaxed 24 defect structures with PBEsol, and then, with r²SCAN, the best at each charge that the defect held. A relaxation stops, often at its first step in the second functional, once it is predicted to gain under 4 meV more in the first or 8 meV in the second (16 after its first step), and that gain is counted. One that runs out of steps may have up to 50 meV left. The size correction (after Kumagai and Oba) uses a static permittivity of 11.8. Of the structures in PBEsol, 4 began from random distortions, at a charge of 0. Where PBEsol left other forms near the best there, the lowest few were relaxed in r²SCAN too. That stage found no clearly lower state that is counted.", "At a charge of 0, it has 2 Ga at 2.59 Å and 2 Al at 2.60 Å, where As had 2 Al at 2.45 Å and 2 Ga at 2.46 Å.", "An electron that might trap itself beside it wasn't sought.", "Only the nearest neighbours are listed, so longer bonds may be left out.", "Every value leaves out spin–orbit coupling, which in r²SCAN narrows the host's gap by 0.10 eV (7%).", "The host was relaxed with its symmetry kept. On a coarser k-mesh that both codes took, VASP's gap with the supercell's PAW files differs from our DFT code's in HSE06 by −0.003 eV (−0.2%), and in DD-RSH-CAM by −0.003 eV (−0.2%).", "DD-RSH-CAM's share of exact exchange comes from the electronic permittivity in r²SCAN, and wasn't made self-consistent. Fitted to the screening in the random-phase approximation on r²SCAN's bands, its inverse range is 1.20 Å⁻¹.", "The search can still miss a lower structure. In 91 settled defects of a random sample, twelve further random starting structures at each charge that they held lowered the least energy at some Fermi level by over 0.1 eV in 11, in r²SCAN's first supercell. The median of those falls was 0.4 eV (17% of the gap), and the largest 1.9 eV. Counting unstable charges too, 27 of 424 states fell by over 0.1 eV. This record's values include no such further random structures.", "To scale any error here, 0.1 eV is 5.4% of this crystal's gap in HSE06. The tests and other runs of ours that the methods' notes cite mostly used earlier builds of the programs."], "on r²SCAN": ["Aligned by the mean electrostatic potential, HSE06's valence-band top lies 0.20 eV below r²SCAN's, and its conduction-band bottom 0.19 eV above r²SCAN's, whose gap is 1.45 eV with the supercell's settings. Unless it is said below, a deep level stays put while those edges move, so its depth changes by that edge's shift.", "With r²SCAN, VASP also relaxed the states that are stable or nearly so in a larger supercell, of 96 atoms whose images lie 13.9 Å apart, and corrected them likewise. That changed their energies by −0.01 eV at 0. In that cell they and the perfect crystal were last relaxed with four k-points in place of one, which by itself changed their energies by up to 0.01 eV. The results include those changes, while the structures are the first cell's. Any other charge takes the change of the nearest one that was repeated. Counting from the valence-band top, the first cell alone gave no level in the gap.", "The defect is neutral at every Fermi level, with no level in the gap.", "These energies put the crystal 4 meV per atom above its competing phases of other formulas, which is within the functional's error, so it is taken as level with them, which narrows the chemical potentials' range or fixes them.", "The chemical potentials rest on energies at 0 K in r²SCAN, by our DFT code, of the elements, the host and any competing phases, each relaxed within its symmetry and searched for lower magnetic states in small cells. Those phases were picked from lists of known and predicted crystals by earlier calculations and learned potentials' estimates, so one may have been missed. Unmeasured cells that seem to be only the host with a little of the guest weren't counted.", "The formation energy depends only on the difference between the two chemical potentials, and other pairs may give the same."], "on HSE06": ["Our DFT code then relaxed the perfect cell and one of the defect's structures in HSE06, on the same lattice. The perfect cell's atoms hardly moved. The valence-band top and the gap of 1.85 eV are HSE06's by our DFT code for the crystal's own cell, whose atoms were relaxed likewise, but on a k-mesh and with its symmetry kept. That hardly changed the gap.", "At each structure's end our DFT code searched for a lower electronic state, with the net spin free. The atoms were held in that search, so it can miss a state that is lower only once they have moved. For the states that count it found none more than 0.03 eV lower.", "With r²SCAN, VASP also relaxed the states that are stable or nearly so in a larger supercell, of 96 atoms whose images lie 13.9 Å apart, and corrected them likewise. That changed their energies by −0.01 eV at 0. In that cell they and the perfect crystal were last relaxed with four k-points in place of one, which by itself changed their energies by up to 0.01 eV. HSE06 wasn't run in that cell, and its energies at those charges are given the same changes. Any other charge takes the change of the nearest one that was repeated.", "The defect is neutral at every Fermi level, with no level found in the gap. No positive state was found to be stable in the gap. No negative state was found to be stable in the gap.", "Counting from the valence-band top, the study from r²SCAN's energies, in the same gap, has no level in the gap.", "The defect's own relaxation in HSE06 gained 0.00 eV at 0."], "on DD-RSH-CAM": ["Our DFT code then relaxed the perfect cell and one of the defect's structures in DD-RSH-CAM, on the same lattice. The perfect cell's atoms moved by up to 0.01 Å, which gained 0.01 eV, and the defect's structures were given the same moves beforehand. The valence-band top and the gap of 2.01 eV are DD-RSH-CAM's by our DFT code for the crystal's own cell, whose atoms were relaxed likewise, but on a k-mesh and with its symmetry kept. That narrowed the gap by 0.01 eV. DD-RSH-CAM's share of exact exchange falls from 100% at short range to 10% at long range, which is the inverse of the crystal's electronic permittivity, and is half way between at 0.4 Å.", "At each structure's end our DFT code searched for a lower electronic state, with the net spin free. The atoms were held in that search, so it can miss a state that is lower only once they have moved. For the states that count it found none more than 0.03 eV lower.", "With r²SCAN, VASP also relaxed the states that are stable or nearly so in a larger supercell, of 96 atoms whose images lie 13.9 Å apart, and corrected them likewise. That changed their energies by −0.01 eV at 0. In that cell they and the perfect crystal were last relaxed with four k-points in place of one, which by itself changed their energies by up to 0.01 eV. DD-RSH-CAM wasn't run in that cell, and its energies at those charges are given the same changes. Any other charge takes the change of the nearest one that was repeated.", "The defect is neutral at every Fermi level, with no level found in the gap. No positive state was found to be stable in the gap. No negative state was found to be stable in the gap.", "Counting from the valence-band top, the study from r²SCAN's energies, in HSE06's gap of 1.8 eV, has no level in the gap.", "The defect's own relaxation in DD-RSH-CAM gained 0.00 eV at 0."]}, "run_times": ["HSE06 single point, with a search for lower states, in our DFT code (48 atoms): 100 s on 8 vCPUs (AMD EPYC).", "HSE06 relaxation, with a search for lower states, in our DFT code, 2 runs (48 atoms): 65 to 118 s each on 8 vCPUs (AMD EPYC).", "HSE06 band edges of the host in our DFT code (4 atoms): 5 s on 16 vCPUs (AMD EPYC).", "HSE06 relaxation of the host's own cell in our DFT code (4 atoms): 9 s on 8 vCPUs (AMD EPYC).", "HSE06 band edges of the host in our DFT code (4 atoms): 15 s on 8 vCPUs (Intel Xeon).", "DD-RSH-CAM single point, with a search for lower states, in our DFT code (48 atoms): 183 s on 8 vCPUs (AMD EPYC).", "DD-RSH-CAM relaxation, with a search for lower states, in our DFT code, 2 runs (48 atoms): 120 to 286 s each on 8 vCPUs (AMD EPYC, Intel Xeon).", "DD-RSH-CAM band edges of the host in our DFT code (4 atoms): 6 s on 16 vCPUs (AMD EPYC).", "DD-RSH-CAM relaxation of the host's own cell in our DFT code (4 atoms): 11 s on 8 vCPUs (AMD EPYC).", "DD-RSH-CAM band edges of the host in our DFT code (4 atoms): 22 s on 8 vCPUs (Intel Xeon).", "HSE06 single point of a reference in our DFT code, 2 runs (2 atoms): 18 to 28 s each on 8 vCPUs (AMD EPYC).", "r²SCAN single point, with a search for lower states, in our DFT code, 2 runs (48 atoms): 27 to 48 s each on 8 vCPUs (AMD EPYC, Intel Xeon).", "r²SCAN single point of a reference in our DFT code, 2 runs (2 atoms): 5 s each on 8 vCPUs (AMD EPYC)."]}